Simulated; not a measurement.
{"reaction": "La(OMe)3 → LaH(OMe)2 + HCHO", "what": "β-Hydride elimination from OMe in trimethoxolanthanum, in the gas", "ligands": {"OMe": "methoxo"}, "about": "Each species is calculated as one uncharged molecule in vacuum, in its lowest form found, whatever its form in a real solid, liquid or vapour. Molecules are chosen to fill series, and some have never been made.", "series": ["β-Hydride elimination from OMe in M(OMe)3, in the gas", "β-Hydride elimination from X in LaX3, in the gas"], "method": {"program": "The DFT code, in Gaussian basis sets, with all electrons and scalar relativity (X2C).", "structures": "Shapes, conformers and spins were searched with the learned potential OrbMol-v2. The lowest few of each spin were then relaxed in PBE0-D3(BJ), which also gave the harmonic vibrations. That used x2c-TZVPPall on C and H, and the energies' basis on other atoms.", "energies": "Single points on those structures, each with a search for lower electronic states, in x2c-TZVPPall (quadruple zeta from K on) with added diffuse functions, and with no counterpoise correction. Open shells are unrestricted, and so is a singlet where that lowers it. Each species has the spin that is lowest in ωB97M-V, which is the main method. ωB97M(2) is a double hybrid.", "CCSD(T)": "On restricted Hartree–Fock orbitals, in x2c-TZVPPall, plus MP2's change on going to x2c-QZVPPall with added diffuse functions. Hf to Hg instead have cc-pwCVTZ-PP and cc-pwCVQZ-PP, with core potentials. The valence is correlated, with any shells just under it, and the rest is frozen. It isn't extrapolated to a complete basis.", "thermal_terms": "An ideal gas at 1 bar, of rigid rotors with PBE0-D3(BJ)'s unscaled harmonic vibrations. The entropy of modes under about 100 cm⁻¹ is damped by Grimme's formula. Only one conformer counts, so entropies and free energies of floppy molecules are rough. All the methods share these terms, and the spin–orbit shift.", "charges_and_bond_orders": "Intrinsic charges and spin populations come from the DFT code's own form of intrinsic atomic orbitals, and bond orders are Wiberg–Mayer indices in similar orbitals.", "spin_orbit_coupling": "Its shift is that of self-consistent two-component PBE0, in a triple-zeta basis with spin–orbit core potentials on heavy atoms. A light degenerate radical has its first-order lowering instead, and a free F, Cl or Br atom has its hydride's shift plus that lowering (an atom's from the DFT code's built-in PBE atom)."}, "check_against_measurements": "This kind of step is unchecked, as the check had no such case. On 16 measured enthalpies of reductive elimination (of H2, CH4, SiH4 or a halogen, mostly from groups 13 and 14), ωB97M-V is off by a mean of 11 kJ/mol (3.7%), and passes the marks that were set beforehand.", "check_of_the_search": "Of 139 random reactions that were searched again, with 2.5 times the effort and other random starts, 0 of 263 species and 2 of 32 saddles came out over 4 kJ/mol lower. The largest fall in a barrier was 41 kJ/mol (13%). The reaction enthalpies moved by a mean of 0.1 kJ/mol (0.04%). That leaves out 1 whose repeat hadn't ended.", "products_less_reactants": {"enthalpy_at_298_K_kJ_per_mol": {"ωB97M-V": 266.0, "PBE0-D3(BJ)": 275.1, "r²SCAN-D4": 275.7, "ωB97M(2)": 267.1, "CCSD(T)": 263.3}, "agreement": "The 5 values agree on its sign. They span 12 kJ/mol, or 5% of ωB97M-V's.", "its_parts_kJ_per_mol": {"ωB97M-V electronic energy": 289.8, "spin–orbit shift": -0.1, "PBE0-D3(BJ) zero-point energy": -24.8, "heating to 298 K": 1.1}, "PBE0-D3(BJ)_entropy_at_298_K_J_per_mol_K": 155, "ωB97M-V_Gibbs_energy_at_1_bar_kJ_per_mol": {"298 K": 220, "500 K": 185, "700 K": 150}, "D3(BJ)_dispersion's_part_of_PBE0's_value_kJ_per_mol": 4.5}, "barrier": {"path": "One step, in the reactant's spin, in which a hydrogen moves from the ligand's β carbon to the centre, through a four-membered ring. No other mechanism was searched, and one may be faster.", "search": "It's the lowest found in 128 tries with the learned potential OrbMol-v2, refined in PBE0-D3(BJ). Only the potential's own saddle, which lies close by, was followed downhill to both sides. ", "check_against_measurements": "This reaction counts as unchecked, as the check had too few cases like it. A check on 9 measured activation energies (of β-hydride elimination from alkyls of B, Al and Ga, and of the decay of SiH4, Si2H6 and GeH4) missed its marks, as only 5 gave a saddle in PBE0. With ωB97M-V added for such saddles, 9 of the same cases give one, and ωB97M-V is off by a mean of 10 kJ/mol (6.3%), and most on Si2H6, whose saddle lies under its products. Its changes between like molecules are 83% off, and too few are clear for a verdict.", "notes": ["In enthalpy the saddle lies below the separate products, so parting those takes more than this barrier."], "from_the_separate_reactants_to_the_saddle_without_tunnelling": {"enthalpy_at_298_K_kJ_per_mol": {"ωB97M-V": 193.5, "PBE0-D3(BJ)": 206.4, "r²SCAN-D4": 208.1, "ωB97M(2)": 194.0, "CCSD(T)": 190.1}, "agreement": "The 5 values agree on its sign. They span 18 kJ/mol, or 9% of ωB97M-V's.", "its_parts_kJ_per_mol": {"ωB97M-V electronic energy": 213.9, "spin–orbit shift": 0.1, "PBE0-D3(BJ) zero-point energy": -20.5, "heating to 298 K": 0.0}, "PBE0-D3(BJ)_entropy_at_298_K_J_per_mol_K": 9, "ωB97M-V_Gibbs_energy_at_1_bar_kJ_per_mol": {"298 K": 191, "500 K": 188, "700 K": 185}, "D3(BJ)_dispersion's_part_of_PBE0's_value_kJ_per_mol": -0.8}, "saddle_in_PBE0-D3(BJ)": {"imaginary_wavenumber_cm⁻¹": 163, "breaking": [{"bond": "C–H", "length_Å": 2.916, "order": 0.03}, {"bond": "La–O", "length_Å": 2.655, "order": 0.23}], "forming": [{"bond": "La–H", "length_Å": 2.215, "order": 0.73}], "moving_hydrogen's_intrinsic_charge_e": -0.45, "centre's_intrinsic_charge_e": 1.17, "atoms_Å": "La 0.000 0.000 0.000; C 2.236 0.272 -2.694; O 1.271 0.229 -1.698; H 2.911 1.127 -2.559; H 1.779 0.369 -3.687; H 2.852 -0.637 -2.701; C 1.162 -2.170 2.510; O 0.616 -1.320 1.558; H 0.865 -3.212 2.333; H 0.831 -1.900 3.521; H 2.258 -2.134 2.501; C -3.250 0.994 -0.270; O -2.604 -0.001 -0.517; H -2.763 1.974 -0.171; H -4.339 0.918 -0.119; H -0.704 1.947 0.786"}}, "rates": {"method": "Transition-state theory for this one path, with no tunnelling or recrossing. It's capped where the step or its reverse would outrun the collisions of hard spheres 5 Å across. It's the forward rate alone, in the high-pressure limit, so a small molecule at a reactor's pressure can be far slower, and a surface far faster. The rates aren't checked against measurements, and an error of 10 kJ/mol changes one 8-fold at 300 °C. The methods share their entropies, whose error can be tenfold too, and isn't in the spread.", "200 °C": {"log10_of_the_rate_per_s": {"ωB97M-V": -11.1, "PBE0-D3(BJ)": -12.1, "r²SCAN-D4": -12.2, "ωB97M(2)": -11.2, "CCSD(T)": -10.8}, "spread_across_methods_in_powers_of_ten": 1.4, "in_ωB97M-V": {"set_by": "the products' parting", "ΔH_kJ_per_mol": 266, "log10_of_the_prefactor_of_exp(−ΔH/RT)_per_s": 18.2}}, "300 °C": {"log10_of_the_rate_per_s": {"ωB97M-V": -5.9, "PBE0-D3(BJ)": -6.7, "r²SCAN-D4": -6.8, "ωB97M(2)": -6.0, "CCSD(T)": -5.6}, "spread_across_methods_in_powers_of_ten": 1.1, "in_ωB97M-V": {"set_by": "the products' parting", "ΔH_kJ_per_mol": 265, "log10_of_the_prefactor_of_exp(−ΔH/RT)_per_s": 18.3}}, "400 °C": {"log10_of_the_rate_per_s": {"ωB97M-V": -2.2, "PBE0-D3(BJ)": -2.9, "r²SCAN-D4": -3.0, "ωB97M(2)": -2.3, "CCSD(T)": -2.0}, "spread_across_methods_in_powers_of_ten": 1.0, "in_ωB97M-V": {"set_by": "the products' parting", "ΔH_kJ_per_mol": 265, "log10_of_the_prefactor_of_exp(−ΔH/RT)_per_s": 18.3}}}, "species": [{"species": "La(OMe)3", "name": "trimethoxolanthanum", "formula": "C3H9LaO3", "spin": "singlet", "starts_relaxed": {"by the learned potential": 32, "by DFT, until clearly higher": 1}, "in_PBE0-D3(BJ)": {"bonds_to_the_centre": [{"ligand": "OMe", "count": 3, "distances_Å": {"La–O": 2.146}, "bond_order": 0.99, "relaxed_force_constant_N_per_m": 229, "ligand's_intrinsic_charge_e": -0.42}], "angles_degrees": {"O–La–O": [115]}, "centre's_charge_e": {"intrinsic": 1.27, "Bader": 2.17}, "dipole_moment_D": 2.42, "highest_filled_level_eV": -7.01, "orbital_gap_eV": 5.83, "zero_point_energy_kJ_per_mol": 318.5, "entropy_at_298_K_J_per_mol_K": 486, "strongest_harmonic_infrared_bands_[cm⁻¹,km/mol]": [[177, 74], [395, 427], [1156, 1304], [2975, 490], [3032, 362]], "atoms_Å": "La 0.000 0.000 0.000; C 2.447 1.287 -2.188; O 1.464 0.703 -1.403; H 2.039 2.094 -2.811; H 2.908 0.553 -2.861; H 3.249 1.717 -1.575; C 1.411 -1.354 2.934; O 0.819 -0.919 1.757; H 1.052 -2.353 3.214; H 1.187 -0.681 3.771; H 2.503 -1.412 2.839; C -2.530 2.358 0.685; O -1.611 1.368 0.372; H -2.655 3.070 -0.142; H -3.518 1.932 0.904; H -2.220 2.932 1.568"}}, {"species": "LaH(OMe)2", "name": "hydridodimethoxolanthanum", "formula": "C2H7LaO2", "spin": "singlet", "starts_relaxed": {"by the learned potential": 32, "by DFT, until clearly higher": 1}, "in_PBE0-D3(BJ)": {"bonds_to_the_centre": [{"ligand": "H", "count": 1, "distances_Å": {"La–H": 2.157}, "bond_order": 0.83, "relaxed_force_constant_N_per_m": 89, "ligand's_intrinsic_charge_e": -0.4}, {"ligand": "OMe", "count": 2, "distances_Å": {"La–O": 2.113}, "bond_order": 1.08, "relaxed_force_constant_N_per_m": 252, "ligand's_intrinsic_charge_e": -0.37}], "angles_degrees": {"H–La–O": [109], "O–La–O": [114]}, "centre's_charge_e": {"intrinsic": 1.15, "Bader": 2.06}, "dipole_moment_D": 4.48, "highest_filled_level_eV": -5.85, "orbital_gap_eV": 4.52, "zero_point_energy_kJ_per_mol": 223.7, "entropy_at_298_K_J_per_mol_K": 422, "strongest_harmonic_infrared_bands_[cm⁻¹,km/mol]": [[434, 392], [1152, 604], [1171, 578], [1274, 512], [2990, 274]], "atoms_Å": "La 0.000 0.000 0.000; H 2.157 0.044 -0.030; C -1.106 -2.697 1.920; O -0.643 -1.552 1.280; H -0.326 -3.465 1.970; H -1.968 -3.127 1.397; H -1.417 -2.474 2.948; C -1.230 -0.517 -3.228; O -0.724 -0.183 -1.976; H -0.758 -1.427 -3.617; H -2.312 -0.694 -3.187; H -1.049 0.285 -3.952"}}, {"species": "HCHO", "name": "formaldehyde", "formula": "CH2O", "smiles": "C=O", "spin": "singlet"}], "run_times": ["search over shapes, conformers and spins, with the learned potential OrbMol-v2, 3 runs (4 to 16 atoms): 12 to 70 s each on 4 vCPUs (AMD EPYC, Intel Xeon).", "PBE0-D3(BJ) relaxations and vibrations, in the DFT code, 2 runs (12 to 16 atoms): 202 to 295 s each on 8 vCPUs (AMD EPYC).", "single points in four functionals, with PBE0's charges and bond orders, in the DFT code, 3 runs (12 to 16 atoms): 77 to 126 s each on 8 vCPUs (AMD EPYC).", "PBE0-D3(BJ) relaxations and vibrations, in the DFT code (4 atoms): 8 s on 4 vCPUs (AMD EPYC).", "single points in four functionals, with PBE0's charges and bond orders, in the DFT code (4 atoms): 11 s on 4 vCPUs (AMD EPYC).", "PBE0 single points without and with spin–orbit coupling, in the DFT code, 2 runs (16 atoms): 7 to 13 s each on 8 vCPUs (AMD EPYC).", "CCSD(T) in a triple-zeta basis, and MP2 in a quadruple-zeta one, in the DFT code, 3 runs (12 to 16 atoms): 99 to 505 s each on 16 vCPUs (AMD EPYC).", "PBE0 single points without and with spin–orbit coupling, in the DFT code, 2 runs (4 to 12 atoms): 3 to 12 s each on 4 vCPUs (AMD EPYC).", "CCSD(T) in a triple-zeta basis, and MP2 in a quadruple-zeta one, in the DFT code (4 atoms): 4 s on 4 vCPUs (AMD EPYC).", "search for the saddle point, with the learned potential OrbMol-v2, 2 runs (16 atoms): 519 to 1,018 s each on 4 vCPUs (AMD EPYC).", "PBE0-D3(BJ) saddle search and vibrations, in the DFT code (16 atoms): 119 s on 8 vCPUs (AMD EPYC)."]}